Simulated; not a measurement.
{"formula": "CaMg3", "space_group": "P6_3/mmc", "property": "plasma frequency and Fermi velocity", "method": {"name": "r²SCAN", "program": "The DFT code and BoltzTraP2 26.3.1", "known_error": "In our tests on 28 metals, its plasma frequencies missed the measured ones by 13% in the median and were mostly too high, most of all in the magnets Fe and FeSn, at 1.7 and 2.6 times the measured."}, "notes": ["BoltzTraP2 interpolated the bands from 520 irreducible k-points. The sums over the Fermi surface are at 300 K, without spin–orbit coupling. The plasma frequency is Drude's, unscreened. All electrons are taken to have one mean free path λ, which isn't calculated. Correlations that make electrons heavier are left out."], "caution": "The crystal's structure or ground state is in some doubt; see the notes after the results.", "structure": {"cell": {"a": 6.853, "c": 5.283}, "sites": [["Ca", "2c", "1/3", "2/3", 0.25], ["Mg", "6h", 0.8422, 0.6844, 0.25]], "relaxed_in": "r²SCAN", "starting_structure": "a calculated one from the Materials Project"}, "values": {"plasma_frequency_eV": 4.95, "rms_fermi_velocity_1e5_m_per_s": 6.92, "resistivity_times_mean_free_path_1e-16_ohm_m2": 14.4, "lowest_plasma_frequency_eV": 4.41, "highest_plasma_frequency_eV": 5.2, "resistivity_times_mean_free_path_along_best_axis_1e-16_ohm_m2": 13.4, "resistivity_times_mean_free_path_along_worst_axis_1e-16_ohm_m2": 17.0}, "ground_state": {"method": "r²SCAN", "program": "dft", "energy_above_hull_meV_per_atom": 53, "magnetic_order": "none"}, "notes_on_the_results": {"notes": ["The plasma frequency is 5.20 eV in the ab plane and 4.41 along c, with a root mean square of 4.95. On their own k-mesh, these sums have 0.53 states per eV and atom at the Fermi level.", "The resistivity times λ is 13.4 × 10⁻¹⁶ Ω m² in the ab plane and 17.0 along c, with a harmonic mean of 14.4.", "The remaining notes are on the crystal's structure and ground state.", "Another structure of this formula, one from the Materials Project in space group Fm-3m, lies 9 meV per atom below the crystal."]}, "run_times": {"this_property": ["r²SCAN single point with band energies, 2 runs (8 atoms, 288 k-points): 15 s (bands at 40 k-points) and 17 s (bands at 98 k-points) on 4 vCPUs (Intel Xeon).", "r²SCAN single point with band energies, 5 runs (8 atoms, 288 k-points): from 7 s (bands at 320 k-points) to 9 s (bands at 520 k-points) on 16 vCPUs, summing to 39 s.", "BoltzTraP2, band interpolation and Boltzmann transport, 4 runs (8 atoms, 7 bands): from 6 s (40 irreducible k-points) to 9 s (520 irreducible k-points) on 4 vCPUs (AMD EPYC), summing to 29 s.", "Together these used 14 vCPU-minutes."]}}